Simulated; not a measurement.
{"fragment": "Hf(N(CH3)2)2CpN", "formula": "HfC9H17N3", "abbreviations": {"Cp": "cyclopentadienyl, C5H5"}, "face": "HfN(100)", "about": "Part of a network of reactions for the thermal atomic layer deposition of HfN on itself. The slab was cut from the crystal at rev-vdW-DF2's lattice (a = 4.529 Å), and is 6.9 Å thick, with its lowest 50% of atoms held and Hf and N outermost. In rev-vdW-DF2 it had the lowest surface energy of 6 endings with the film's own formula, of 6 low-index faces that aren't polar, each in its smallest cell. In rev-vdW-DF2's tests of this slab with Cl, CO and an adatom, a finer k-mesh than the energies' moved an energy of adsorption by up to 0.02 eV (1.1%), a wider cell (where the site was the same) by 0.01 eV (0.6%), and more held layers by 0.07 eV (3.0%), where the percentages are of those energies' mean size. Its low work function can bring the program's warning of density in the vacuum, but 7.5 Å more vacuum moved the energies of NH₃, NH₂ and Br by at most 0.001 eV (0.1% of their binding). Vibrations are taken on a rigid slab, so by the reduced mass the stretch of a bond to one of its N, other than H's, can be a quarter or more too low.", "method": "Plane-wave PAW DFT. rev-vdW-DF2 made the structures and vibrations, from starts that learned potentials proposed, and r²SCAN+rVV10, optB88-vdW and RPBE are single points on those structures. optB88-vdW is close kin to rev-vdW-DF2, so their agreement shows little, and RPBE has no dispersion, so it binds large fragments too weakly. A star marks what is adsorbed. Each fragment is alone in its cell on a clean face, where a film that grows is crowded and rough. Energies are electronic, with no zero-point energy unless they say so. The slab is Hf60N60, with its lowest 60 atoms held, in a cell of 1.54 nm² by 25 Å, with a dipole correction. Its k-mesh is 2×2 shifted for structures and 3×3 shifted for energies, which are extrapolated from a Gaussian smearing of 0.2 eV. Each energy had a search for lower electronic states. rev-vdW-DF2's also tested for a magnet, and the other methods have spin only where it found one. Free molecules and solids were relaxed in rev-vdW-DF2 too, in cells and meshes of their own, and each method has one cutoff for them and the slab. Atoms count as bonded within 1.22 times the sum of their covalent radii plus 0.1 Å, and hollows of different stacking aren't told apart. Wavenumbers are with the slab held still, so by the reduced mass the stretch of a bond to one of its atoms is too low, by up to about half where that atom is much the lighter.", "search": "The learned potential PET-MAD relaxed 112 starts, which were made by docking it at random sites. It then tried 96 changes to the lowest. Another learned potential relaxed 144 more starts. DFT relaxed 4 of the proposed structures.", "known_errors": ["Against 9 binding energies of H, O and small molecules on Ru, Rh and Ir, derived from measurements, the mean absolute error was 0.33 eV (29% of the mean size) in rev-vdW-DF2, 0.49 (43%) in r²SCAN+rVV10, 0.33 (29%) in optB88-vdW and 0.29 (25%) in RPBE. In rev-vdW-DF2, all of them were too strong. RPBE's error is mostly that of NH₃ and two alkanes, which it binds too weakly or not at all. In rev-vdW-DF2, 7 differences between them of over 0.2 eV (0.61 on average) were 25% off, and 100% had the right sign. So rev-vdW-DF2 missed our pass mark (0.2 eV and 25%, with differences under 50% off and 85% right in sign). Trends between faces are barely tested. No measured case had a halogen, a precursor or a large ligand, or was on Mo or a compound.", "In all 26 whole reactions that were checked against tabulated enthalpies (of metal halides, carbonyls and RuO₄), all four methods put the way from the gaseous precursor to the film too far uphill, by a mean 1.6 to 1.9 eV a molecule (47% to 57% of the mean size). Their spread doesn't show this error, and how it's shared among the steps is unknown.", "A random 75 early fragments were searched again, about three times as hard and from another seed. In rev-vdW-DF2 that found a state over 0.1 eV lower (3% of a mean formation energy) in 6 of them, by at most 0.8 eV. The larger ones among them had had about 50 to 65 starts on PET-MAD, where later ones have 112."], "first_starts_that_became_something_else_on_PET-MAD": {"Hf(cyclo[CH(N)CHCHCHCH])(N(CH3)2)2*": 29, "Hf(CH3N(CH3)N)(N(CH3)2)(Cp)*": 2, "Hf(N(CH3)2)2(Cp)* + N*": 1, "Hf(N(CH3)2)CpN* + N(CH3)2*": 1, "others": 1}, "formation_energy_eV": {"reaction": "Hf(solid) + 9 CH4(g) + 3 NH3(g) → Hf(N(CH3)2)2CpN* + 14 H2(g)", "rev-vdW-DF2": 4.39, "r²SCAN+rVV10": 4.7, "optB88-vdW": 3.7, "RPBE": 8.61, "range": "4.91 eV, 92% of their mean size (1.00 eV without RPBE)", "signs": "agree"}, "in_rev-vdW-DF2": {"bonded": "Hf to 4 Hf and 1 N; N to 1 Hf (×3)", "bonds_to_the_slab_Å": {"Hf1–N(s)": [2.48], "Hf1–Hf(s)": [3.15, 3.48, 3.48, 3.68], "N6–Hf(s)": [2.25], "N15–Hf(s)": [2.25], "N30–Hf(s)": [1.98]}, "own_bonds_Å": {"Hf1–N6": 2.44, "C2–N6": 1.47, "N6–C7": 1.47, "Hf1–N15": 2.44, "C11–N15": 1.47, "N15–C16": 1.47, "Hf1–C20": 2.69, "Hf1–C22": 2.69, "C20–C22": 1.41, "Hf1–C24": 2.6, "C22–C24": 1.42, "Hf1–C26": 2.56, "C24–C26": 1.41, "Hf1–C28": 2.6, "C20–C28": 1.42, "C26–C28": 1.41, "Hf1–N30": 1.91}, "bader_charge_e": -1.33, "bader_charges_e": {"Hf1": 2.07, "C2": 0.3, "N6": -1.19, "C7": 0.3, "C11": 0.3, "N15": -1.19, "C16": 0.3, "C20": -0.14, "C22": -0.14, "C24": -0.15, "C26": -0.14, "C28": -0.15, "N30": -1.42}, "work_function_eV": {"clean": 2.87, "with_it": 3.25}, "d_band_centre_of_the_bonded_atoms_when_clean_eV": 1.44, "largest_move_of_a_slab_atom_Å": 0.41, "wavenumbers_cm-1": "44 60 78 88 95 110 126 127 158 181 212 218 239 241 247 253 264 272 282 289 319 320 343 345 409 429 496 502 590 597 599 724 754 783 787 835 838 872 877 891 894 1004 1019 1019 1023 1051 1051 1057 1059 1090 1091 1101 1102 1138 1194 1194 1250 1350 1351 1368 1370 1379 1380 1407 1408 1420 1421 1432 1441 1445 1448 1457 1458 2675 2676 2729 2731 2909 2910 2913 2914 3005 3005 3037 3037 3133 3143 3150 3162 3169", "poses_and_their_eV_above_it_on_the_structures_mesh": [["Hf to 4 Hf and 1 N; N to 1 Hf (×3)", 0.0], ["Hf to 3 Hf and 1 N; N to 1 Hf (×3)", 0.04], ["Hf to 2 Hf; N to 1 Hf (×3)", 0.25], ["Hf to 4 Hf and 1 N; N to 1 Hf (×2); N to 2 Hf", 0.34]], "structure_Å": "Hf1 0.00 0.00 2.61; C2 -3.21 0.67 2.71; H3 -3.16 -0.40 2.48; H4 -3.36 0.78 3.80; H5 -4.13 1.13 2.25; N6 -1.99 1.35 2.24; C7 -2.04 2.73 2.74; H8 -2.20 2.77 3.83; H9 -2.90 3.29 2.29; H10 -1.11 3.26 2.50; C11 2.10 -2.52 2.71; H12 2.94 -3.11 2.25; H13 2.27 -2.59 3.80; H14 1.13 -2.98 2.48; N15 2.13 -1.12 2.24; C16 3.37 -0.51 2.74; H17 3.40 0.56 2.50; H18 4.27 -1.01 2.29; H19 3.48 -0.63 3.83; C20 1.42 0.99 4.67; H21 2.41 1.41 4.51; C22 0.21 1.71 4.67; H23 0.11 2.78 4.51; C24 -0.85 0.80 4.93; H25 -1.90 1.05 5.05; C26 -0.29 -0.49 5.11; H27 -0.84 -1.40 5.32; C28 1.11 -0.37 4.93; H29 1.82 -1.18 5.05; N30 -0.96 -1.61 2.24; Hf(s) 1.29 2.15 -0.08; Hf(s) 2.05 -1.00 -0.01; Hf(s) -1.85 1.34 -0.01; Hf(s) -1.09 -1.81 0.27; N(s) 0.10 0.17 0.14"}, "run_times": ["a search for a fragment's poses with the learned potential PET-MAD (150 atoms): 1,349 s on 16 vCPUs (AMD EPYC).", "relaxations with a learned potential, and not DFT (150 atoms): 46 s on one shared H100.", "rev-vdW-DF2 relaxation of a slab, 5 runs (120 to 150 atoms): 125 to 1,718 s each on 16 vCPUs (AMD EPYC).", "a run of the DFT code that needed more memory, 3 runs (120 to 150 atoms): 229 to 1,107 s each on 16 vCPUs (AMD EPYC, Intel Xeon).", "rev-vdW-DF2 single point on a slab, with a search for lower electronic states, 3 runs (120 to 150 atoms): 928 to 2,288 s each on 32 vCPUs (AMD EPYC, Intel Xeon).", "r²SCAN+rVV10 single point on a slab, with a search for lower electronic states, 2 runs (120 to 150 atoms): 899 to 1,141 s each on 16 vCPUs (Intel Xeon).", "optB88-vdW single point on a slab, with a search for lower electronic states, 2 runs (120 to 150 atoms): 219 to 387 s each on 16 vCPUs (AMD EPYC, Intel Xeon).", "RPBE single point on a slab, with a search for lower electronic states, 2 runs (120 to 150 atoms): 162 to 196 s each on 16 vCPUs (AMD EPYC).", "rev-vdW-DF2 single point on a slab, with a search for lower electronic states (120 atoms): 70 s on 16 vCPUs (AMD EPYC).", "rev-vdW-DF2 force constants of an adsorbate by finite differences in the DFT code, 5 runs (150 atoms): 1,599 to 4,542 s each on 16 vCPUs (AMD EPYC, Intel Xeon)."]}